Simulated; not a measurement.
{"formula": "In3AsSe3", "space_group": "Cm", "property": "lattice thermal conductivity", "of": {"temperature_K": 600}, "method": {"name": "the phonons' Boltzmann equation with three-phonon, four-phonon and isotope scattering, and wave-like tunnelling between branches, on forces from r²SCAN+rVV10", "program": "The DFT code, phono3py 4.13 and FourPhonon 1.3, with our own scripts for the force constants", "known_error": "In our test of r²SCAN near 300 K on 7 crystals with such strongly damped phonons, it was typically a factor of 1.4 from the measured value, and mostly too low."}, "notes": ["The crystal is taken as perfectly ordered, and any mixing of its elements on one kind of site, as in a solid solution, would usually lower the conductivity, and greatly if their masses differ widely.", "The conductivity is a mean over directions, for the perfect lattice as it is at 0 K, whether or not that survives to this temperature.", "The force constants were fitted to the forces in 206 randomly displaced supercells, with Born charges found by perturbation theory with r²SCAN.", "The strongest bonds set the cubic forces' share, which says little of a loosely held atom.", "The carriers' medians are weighted by the heat that each mode carries, and that of the free path needn't be the product of the other two. These medians follow whichever modes still carry the heat, so more scattering can raise them.", "Branches are counted from the lowest at each wavevector.", "The phonons' mesh has 1,530 wavevectors, and a listed mode's share of the heat is that of all its equivalent wavevectors together. The modes nearest Γ also stand for the longer waves that the mesh misses, so their shares, and those of the lowest frequencies, depend on the mesh. The four-phonon rates are sampled at random, so the lifetime and share of a mode that is scattered mostly that way can be far off.", "Tunnelling between branches is in the conductivity, and is left out of the shares of the heat and of the medians.", "The grains' walls are taken to scatter every phonon. The values by axis within one grain have the bulk crystal's tunnelling.", "An element's sites are numbered in the order in which the structure lists them.", "Wavevectors q are in the reciprocal axes of the conventional cell."], "caution": "Some of these results are doubtful; see the notes after them.", "values": {"conductivity_W_per_m_K": 0.97, "conductivity_by_axis_W_per_m_K": {"a": 0.85, "b": 1.3, "c": 0.77}, "principal_conductivities_W_per_m_K": [0.68, 0.91, 1.3], "isotopically_pure_conductivity_W_per_m_K": 0.98, "conductivity_in_100_nm_grains_W_per_m_K": 0.81, "conductivity_by_axis_within_one_100_nm_grain_W_per_m_K": {"a": 0.68, "b": 1.2, "c": 0.62}, "frequency_below_which_heat_is_carried_in_100_nm_grains_cm-1": {"50%": 42, "90%": 79}, "percent_of_heat_by_the_lowest_three_branches_in_100_nm_grains": 55, "lattice_thermal_diffusivity_mm2_per_s": 0.69, "isochoric_heat_capacity_MJ_per_m3_K": 1.4, "heat_carriers": {"median_free_path_nm": 8.8, "median_speed_km_per_s": 1.4, "median_lifetime_ps": 6.7, "percent_of_heat_capacity_that_carries_half_the_heat": 2.2}, "frequency_below_which_heat_is_carried_cm-1": {"50%": 35, "90%": 75}, "percent_of_heat_by_frequency_cm-1": {"0 to 20": 28, "20 to 40": 27, "40 to 60": 22, "60 to 80": 15, "80 to 100": 2, "100 to 120": 0, "120 to 140": 2, "over 140": 5}, "percent_of_heat_by_branch": {"1": 28, "2": 24, "3": 10, "4": 5, "5": 6, "6": 6, "7 to 21": 21}, "modes_that_carry_the_most_heat": [{"branch": 1, "at": "q = (1/5, 1/17, 0)", "equivalent_wavevectors": 4, "frequency_cm-1": 10, "speed_km_per_s": 1.9, "lifetime_ps": 49, "percent_of_heat": 1.8}, {"branch": 3, "at": "q = (1/5, 0, 0)", "equivalent_wavevectors": 2, "frequency_cm-1": 17, "speed_km_per_s": 3.5, "lifetime_ps": 23, "percent_of_heat": 1.6}, {"branch": 2, "at": "q = (1/5, 0, −1/9)", "equivalent_wavevectors": 2, "frequency_cm-1": 13, "speed_km_per_s": 2.1, "lifetime_ps": 60, "percent_of_heat": 1.5}, {"branch": 1, "at": "q = (0, 0, 1/9)", "equivalent_wavevectors": 2, "frequency_cm-1": 9, "speed_km_per_s": 1.7, "lifetime_ps": 83, "percent_of_heat": 1.5}, {"branch": 1, "at": "q = (1/5, 0, 0)", "equivalent_wavevectors": 2, "frequency_cm-1": 6, "speed_km_per_s": 1.4, "lifetime_ps": 130, "percent_of_heat": 1.4}, {"branch": 3, "at": "q = (0, 0, 1/9)", "equivalent_wavevectors": 2, "frequency_cm-1": 17, "speed_km_per_s": 3.2, "lifetime_ps": 21, "percent_of_heat": 1.3}, {"branch": 2, "at": "q = (1/5, 0, 0)", "equivalent_wavevectors": 2, "frequency_cm-1": 7, "speed_km_per_s": 1.6, "lifetime_ps": 88, "percent_of_heat": 1.3}, {"branch": 1, "at": "q = (0, 1/17, 1/9)", "equivalent_wavevectors": 4, "frequency_cm-1": 10, "speed_km_per_s": 1.5, "lifetime_ps": 58, "percent_of_heat": 1.3}], "heat_capacity_weighted_anharmonic_linewidth_percent_of_frequency": 5.9, "that_linewidth_without_four_phonon_scattering_percent": 1.9, "cubic_forces_at_classical_thermal_displacements_percent_of_harmonic": 27, "four_phonon_percent_of_heat_carrying_phonons_scattering": 45, "tunnelling_percent_of_conductivity": 12}, "structure": {"cell": {"a": 13.842, "b": 4.151, "c": 7.222, "beta": 100.05}, "sites": [["In", "2a", 0, 0, 0], ["In", "2a", 0.2285, 0, 0.7639], ["In", "2a", 0.488, 0, 0.4961], ["As", "2a", 0.4215, 0, 0.8107], ["Se", "2a", 0.1847, 0, 0.0887], ["Se", "2a", 0.6791, 0, 0.5337], ["Se", "2a", 0.9121, 0, 0.2988]], "relaxed_in": "r²SCAN+rVV10", "starting_structure": "a calculated one from the Materials Project"}, "ground_state": {"method": "r²SCAN+rVV10", "program": "dft", "energy_above_hull_meV_per_atom": 18, "magnetic_order": "none"}, "notes_on_the_results": {"notes": ["The direction of the lowest principal value lies 29° from the normal to a and b.", "The conductivity would be 152% higher without four-phonon scattering, and 2% lower in the relaxation-time approximation. The rise without four-phonon scattering is more than those collisions' share suggests, partly since it rests on modes with little other scattering, which are sampled coarsely.", "Our own correction for the longest sound waves, which phono3py's mesh samples poorly, gives 8% of the conductivity.", "Tunnelling isn't calculated again for the mean values without four-phonon scattering, with one isotope of each element and in grains, but is held at 0.11 W/(m K).", "By the fitted force constants, the lowest optical mode at Γ is 24 cm⁻¹, moving the atoms mostly along b, with 68% of its kinetic energy on Se (65% on Se1) and 22% on In (19% on In1); and the lowest mode of the waves that double the cell, at the zone-boundary point q = (1, 0, 0), is 23 cm⁻¹, moving the atoms mostly along b, with 50% of its kinetic energy on Se (44% on Se1), 36% on In (29% on In1) and 15% on As. Under 40 cm⁻¹ the fit can be off by tens of cm⁻¹, and can hide a weak instability.", "At 600 K its phonons are strongly damped. Heat then also shifts their frequencies, which is left out, and can change the value by a third or more.", "A separate calculation of its harmonic spectrum, by frozen waves, found no imaginary mode at its own wavevectors.", "The remaining notes are on the crystal's structure and ground state.", "In r²SCAN+rVV10, a gap as narrow as this crystal's is often half the real one, or less."]}, "run_times": {"this_property": ["Drawing of randomly displaced supercells: 1 s on 4 vCPUs (Intel Xeon).", "r²SCAN+rVV10 single point, 210 runs: from 13 s (21 atoms, 3×3×3 k-mesh) to 78 s (35 atoms, 4×4×4 k-mesh) on 16 vCPUs, summing to 94 min.", "r²SCAN DFPT permittivity and Born charges with their ground state (7 atoms, 200 k-points, further k-points of its own for the field's response): 80 s on 16 vCPUs (AMD EPYC).", "phono3py and FourPhonon, phonon Boltzmann transport with three-phonon scattering and randomly sampled four-phonon processes, after a fit of force constants to given forces (7 atoms, 1,530 three-phonon q-points): 6.7 min on 16 vCPUs (Intel Xeon).", "Together these used 27 vCPU-hours."]}}